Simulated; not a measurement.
{"formula": "RbBiCrI6", "space_group": "C2", "property": "band gap", "method": {"name": "HSE06, without phonons or spin–orbit coupling, but for the values that name the coupling", "program": "dft", "known_error": "In our tests on 44 magnetic insulators of 3d metals, HSE06 missed the measured gap, mostly an edge of absorption, by 0.7 eV on average, and was usually too wide."}, "notes": ["Whether the gap is direct is judged in the zone of the magnetic cell, which is twice as large as the crystal's primitive cell and folds its bands.", "Excitations within a partly filled d shell can absorb light far below this gap.", "That is with the moments along c, and is only an estimate, since a magnet's band edges may be other states in the two methods.", "The remaining notes are on the crystal's structure and ground state.", "r²SCAN+U+rVV10 can choose the wrong magnetic order, or give one to a crystal that really has none.", "With a U, an order of the d orbitals can distort a crystal far more than it really does."], "caution": "The crystal's structure or ground state is in some doubt; see the notes after the results.", "structure": {"cell": {"a": 7.923, "b": 13.05, "c": 7.69, "beta": 93.29}, "sites": [["Rb", "2a", 0, 0, 0], ["Bi", "2b", 0, 0.3356, 0.5], ["Cr", "2b", 0, 0.6751, 0.5], ["I", "4c", 0.1239, 0.5244, 0.727], ["I", "4c", 0.1747, 0.8221, 0.7049], ["I", "4c", 0.1938, 0.1936, 0.7473]], "relaxed_in": "r²SCAN+U+rVV10 (U = 1 eV on Cr)", "starting_structure": "a calculated one from the Alexandria database"}, "values": {"band_gap_eV": 2.5, "gap_type": "indirect", "least_direct_gap_eV": 2.57, "band_gap_with_spin_orbit_eV": 2.41, "sizes_of_the_largest_moments_within_atomic_spheres_μB": {"Cr": 3.71}}, "ground_state": {"method": "r²SCAN+U+rVV10", "program": "dft", "energy_above_hull_meV_per_atom": 53, "band_gap_eV": 1.2, "band_gap_with_spin_orbit_eV": 1.11, "magnetic_order": "antiferromagnetic", "kind_of_order_is_decided_in_this_method": false}, "notes_on_the_results": {"notes": ["The gap with spin–orbit coupling is HSE06's, less the 0.09 eV that the coupling takes from the gap in r²SCAN+U+rVV10 on this structure.", "The remaining notes are on the crystal's structure and ground state.", "The crystal's relaxation began in space group P312 with 9 atoms in the primitive cell, and didn't keep that symmetry.", "The magnetic order is undecided, since the lowest states are too close to rank with confidence. The spins lie 7.6 Å or more apart and hardly couple, so they would be paramagnetic at all but the lowest temperatures.", "The gap depends on the order: in r²SCAN+U+rVV10 and on the same k-points, another state, with a net moment of 4.0 μB per formula unit, has a gap that is 0.13 eV narrower."]}, "run_times": {"this_property": ["HSE06 single point with band energies (18 atoms, 12 k-points, bands at 6 k-points, spin-polarised): 1.8 min on 32 vCPUs (Intel Xeon)."]}}